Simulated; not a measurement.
{"material": "amorphous SiO₂/largely crystalline HfO₂ with an oxide layer of 75% In and 25% Mg", "family": "dipole layers between amorphous silica and largely crystalline hafnia", "design": {"dopant": "Mg", "codopant": "In", "share": 75}, "added_cations_1e14_per_cm2": {"In": 5.44, "Mg": 1.81}, "method": "Learned potentials made this structure. NEP89 quenched the two films, and PET-MAD relaxed them, and then, with every mass set to 25 u, melted the middle of the stack at 5000 K, held it at 3200 K for 4.5 ps, cooled it to 1400 K in 9 ps and then to 100 K, and relaxed it. r²SCAN at 500 eV (PAW, Γ point, dipole correction) then relaxed it for up to 12 steps, towards 0.12 eV/Å. Atoms tagged 0 stayed where the potentials put them, and those tagged 2 moved as one body. The undoped stacks' and crystalline oxides' values were calculated beforehand in the DFT code, with the same PAW files. A threshold shift is the vacuum step of a blank, which is the same stack with a layer of HfO₂, less this stack's.", "check_against_measurements": "This method missed its check: for six elements, differences between mean shifts were 0.32 V off, where 0.25 was allowed and predicting no change gives 0.44. That supports a large change's direction, and not its size. The other quantities are unchecked. No measured shift was compared for In.", "limits": "There is no silicon channel, gate metal or fixed charge, and the layer was put at the interface by hand. The potentials have no explicit long-range electrostatics. PET-MAD's energies favour large dipoles more than r²SCAN's do, so it probably exaggerates differences between layers. The slab's free faces can set its gap. The melt's height is fixed by an assumed volume for each oxide, which the added thickness mostly repeats.", "note": "This is one small glass. Its step scatters from glass to glass by 0.6 to 1.2 V, depending on the layer, so only the mean of many is a prediction. A state's shares are as the DFT code divides it among the atoms, and another division would give other shares.", "zero_of_the_shifts": "The blank only adds HfO₂ to HfO₂, which should shift nothing, yet its vacuum step lies 0.26 ± 0.05 V from that of the stack with no layer, for an unknown cause. So the zero of these shifts is unsure by about that much, and those from the blank were mostly more negative than the measured ones.", "threshold_shift_of_all_cells_V": {"mean": -0.276, "standard_error": 0.065, "cells": 128, "mean_from_the_stack_with_no_layer": -0.012}, "r2SCAN": {"vacuum_step_hafnia_less_silica_eV": -1.167, "slab_gap_eV": 2.901, "highest_filled_state_shares": {"Si": 0.03, "O": 0.96, "Hf": 0.0, "Mg": 0.01, "In": 0.0}, "lowest_empty_state_shares": {"Si": 0.03, "O": 0.55, "Hf": 0.03, "Mg": 0.01, "In": 0.38}, "threshold_shift_V": -0.685, "largest_force_left_eV_per_angstrom": 0.191, "dopants": {"In": {"effective_coordination_number": 4.57, "oxygen_bond_angstrom": 2.123, "share_of_its_oxygens_on_Si": 0.43, "share_of_its_oxygens_on_Hf": 0.57}, "Mg": {"effective_coordination_number": 4.69, "oxygen_bond_angstrom": 2.024, "share_of_its_oxygens_on_Si": 0.7, "share_of_its_oxygens_on_Hf": 0.4}}, "Si_O_Si_bridges": 44, "oxygens_on_one_Si": 9, "O_O_bonds": 0}, "structure_from_the_learned_potentials": {"cell_angstrom": [10.5, 10.5, 29.0], "elements": "Si Si Si O O O O O Si O O O O O O O O O Si O Si O O O Si O O O O O Si O Si O O Si Si O Si Si Si O O O Si O O O Si O O Si O Si Si O O O O O O O O Si O O O Si Si O Si Si Hf O O Hf Hf O Hf O O O O O O Hf O Hf O Hf Hf O O Hf Hf O O O O Hf O O Hf O O O O Hf Hf Hf O Hf O O O O O Hf O O O O O Hf O Hf Hf O Hf O O O Hf O Hf O O O O O Hf O O O O Mg In O O O O Mg O O In In In O O O O In In", "tags": "1010001100100101101101001010101101011000111101100110110100011001010110001221222122211212222212121222111211211122111121211121212211112222212111211111111111111111111", "positions_angstrom": [[6.147, 7.348, 11.474], [5.356, 6.507, 6.038], [5.605, 1.436, 9.344], [4.18, 5.397, 5.877], [1.628, 4.806, 5.806], [1.114, 8.47, 7.972], [4.6, 1.855, 10.547], [4.143, 4.4, 13.366], [8.049, 5.33, 6.25], [6.78, 2.412, 8.703], [7.935, 0.586, 12.162], [6.089, 2.103, 6.186], [2.906, 4.525, 8.101], [2.426, 6.098, 14.793], [0.042, 10.028, 6.174], [7.865, 3.242, 11.348], [7.942, 3.89, 16.557], [6.75, 5.894, 5.445], [2.813, 5.594, 9.357], [5.084, 7.335, 12.687], [1.043, 8.726, 6.38], [5.446, 7.719, 10.02], [2.514, 9.02, 5.821], [9.442, 9.755, 8.506], [0.507, 1.96, 9.623], [4.476, 9.098, 7.724], [2.118, 8.353, 12.879], [7.927, 3.803, 6.758], [10.498, 3.921, 15.551], [8.487, 1.21, 6.955], [8.196, 4.831, 11.167], [1.978, 1.424, 9.986], [0.017, 8.71, 9.13], [9.705, 5.072, 11.922], [3.513, 2.834, 6.164], [3.146, 1.403, 11.093], [8.782, 1.929, 11.706], [0.571, 7.324, 5.72], [4.574, 1.642, 6.537], [4.758, 7.742, 8.558], [3.163, 4.193, 12.111], [9.702, 1.446, 10.451], [6.381, 0.174, 10.045], [2.91, 10.401, 11.709], [0.358, 5.767, 6.159], [0.563, 3.518, 10.097], [0.812, 9.146, 10.496], [5.62, 6.753, 7.621], [9.351, 6.058, 8.684], [1.349, 5.898, 10.081], [8.765, 4.925, 9.647], [4.083, 9.208, 6.143], [2.916, 2.56, 12.196], [0.631, 4.811, 11.072], [9.804, 0.37, 7.377], [9.639, 7.405, 9.508], [4.896, 7.964, 5.419], [0.142, 5.61, 7.779], [4.504, 1.344, 8.142], [5.477, 10.434, 12.642], [1.612, 4.687, 12.356], [0.369, 1.413, 8.082], [4.37, 0.25, 5.72], [6.895, 4.266, 15.281], [9.456, 5.36, 5.423], [0.478, 10.326, 12.872], [3.315, 7.041, 8.725], [1.48, 9.548, 11.93], [6.658, 10.18, 11.601], [8.207, 6.273, 7.57], [3.06, 4.377, 6.478], [7.349, 2.369, 7.167], [6.513, 7.977, 18.335], [9.979, 5.295, 23.525], [6.482, 8.102, 23.58], [8.105, 0.17, 19.322], [1.232, 9.253, 23.149], [9.981, 0.044, 23.526], [8.23, 4.002, 23.154], [8.202, 1.467, 17.749], [1.231, 7.783, 21.759], [1.229, 5.258, 21.567], [2.979, 5.295, 23.52], [1.373, 1.175, 17.831], [9.948, 0.883, 19.922], [2.981, 1.419, 22.05], [4.174, 8.105, 15.31], [8.233, 9.252, 23.154], [6.478, 2.852, 23.581], [6.48, 1.416, 22.056], [1.23, 4.003, 23.149], [8.228, 2.531, 21.767], [6.308, 4.236, 18.942], [2.981, 6.669, 22.051], [9.586, 8.131, 17.086], [4.739, 0.008, 21.568], [2.947, 9.327, 18.927], [2.982, 8.105, 23.576], [4.736, 5.259, 21.569], [4.731, 4.002, 23.151], [3.203, 4.105, 19.378], [3.018, 6.547, 20.035], [1.21, 10.358, 19.417], [8.231, 7.782, 21.765], [8.206, 6.752, 17.888], [8.004, 9.295, 17.727], [8.23, 5.255, 21.57], [3.424, 8.126, 17.214], [9.644, 2.894, 17.156], [2.804, 2.573, 18.196], [4.733, 7.783, 21.762], [9.978, 1.416, 22.053], [10.206, 1.267, 15.777], [9.147, 3.7, 18.931], [5.082, 9.32, 17.653], [6.502, 6.569, 19.953], [8.23, 0.006, 21.571], [8.231, 5.306, 19.376], [6.48, 5.293, 23.528], [1.019, 3.944, 18.018], [2.877, 3.356, 16.259], [0.006, 6.622, 16.029], [1.229, 0.008, 21.567], [1.486, 5.088, 16.187], [9.984, 8.104, 23.577], [4.715, 0.011, 19.331], [4.734, 9.253, 23.151], [1.228, 2.532, 21.759], [1.428, 5.474, 19.399], [4.57, 1.605, 17.926], [6.457, 1.292, 19.828], [10.075, 6.225, 19.869], [6.482, 6.666, 22.054], [4.731, 2.533, 21.761], [9.98, 6.667, 22.052], [6.481, 0.043, 23.529], [2.982, 0.045, 23.519], [7.061, 5.956, 11.393], [2.979, 2.855, 23.575], [7.754, 4.384, 13.949], [4.754, 5.431, 19.464], [2.944, 1.227, 19.922], [9.981, 2.854, 23.578], [6.451, 9.296, 19.793], [9.669, 8.961, 15.139], [4.507, 6.247, 14.378], [4.123, 9.279, 13.624], [3.334, 0.736, 14.657], [1.793, 9.03, 16.222], [9.594, 2.21, 13.065], [6.012, 2.796, 15.499], [9.589, 3.996, 13.86], [2.078, 6.423, 17.685], [5.837, 5.424, 15.53], [6.444, 2.578, 17.702], [1.102, 7.802, 14.641], [4.125, 2.682, 14.694], [7.167, 8.633, 11.634], [0.078, 8.969, 18.57], [4.833, 6.766, 17.957], [3.595, 4.853, 10.648], [9.449, 0.29, 14.127], [1.638, 0.556, 15.803]]}, "structure_after_r2SCAN": {"cell_angstrom": [10.5, 10.5, 29.0], "elements": "Si Si Si O O O O O Si O O O O O O O O O Si O Si O O O Si O O O O O Si O Si O O Si Si O Si Si Si O O O Si O O O Si O O Si O Si Si O O O O O O O O Si O O O Si Si O Si Si Hf O O Hf Hf O Hf O O O O O O Hf O Hf O Hf Hf O O Hf Hf O O O O Hf O O Hf O O O O Hf Hf Hf O Hf O O O O O Hf O O O O O Hf O Hf Hf O Hf O O O Hf O Hf O O O O O Hf O O O O Mg In O O O O Mg O O In In In O O O O In In", "tags": "1010001100100101101101001010101101011000111101100110110100011001010110001221222122211212222212121222111211211122111121211121212211112222212111211111111111111111111", "positions_angstrom": [[6.28, 7.378, 11.33], [5.356, 6.507, 6.038], [5.65, 1.423, 9.297], [4.18, 5.397, 5.877], [1.628, 4.806, 5.806], [1.114, 8.47, 7.972], [4.756, 1.939, 10.529], [4.424, 4.426, 13.093], [8.049, 5.33, 6.25], [6.78, 2.412, 8.703], [8.141, 0.521, 11.967], [6.089, 2.103, 6.186], [2.906, 4.525, 8.101], [2.722, 6.135, 14.261], [0.042, 10.028, 6.174], [7.948, 3.166, 11.112], [8.547, 3.904, 15.531], [6.75, 5.894, 5.445], [2.826, 5.606, 9.323], [5.231, 7.444, 12.549], [1.043, 8.726, 6.38], [5.471, 7.823, 9.976], [2.514, 9.02, 5.821], [9.442, 9.755, 8.506], [0.623, 2.011, 9.56], [4.476, 9.098, 7.724], [2.321, 8.374, 12.546], [7.927, 3.803, 6.758], [11.114, 3.714, 15.086], [8.487, 1.21, 6.955], [8.216, 4.806, 11.38], [2.136, 1.556, 9.867], [0.017, 8.71, 9.13], [9.854, 5.07, 11.931], [3.513, 2.834, 6.164], [3.283, 1.48, 10.981], [8.888, 1.95, 11.559], [0.571, 7.324, 5.72], [4.574, 1.642, 6.537], [4.758, 7.742, 8.558], [3.292, 4.222, 11.986], [9.916, 1.407, 10.439], [6.441, 0.134, 9.906], [3.119, 10.428, 11.454], [0.358, 5.767, 6.159], [0.629, 3.566, 9.982], [0.8, 9.27, 10.458], [5.62, 6.753, 7.621], [9.351, 6.058, 8.684], [1.395, 5.949, 10.056], [8.862, 4.998, 9.765], [4.083, 9.208, 6.143], [3.054, 2.562, 12.162], [0.687, 4.824, 11.0], [9.804, 0.37, 7.377], [9.659, 7.419, 9.499], [4.896, 7.964, 5.419], [0.142, 5.61, 7.779], [4.504, 1.344, 8.142], [5.715, 10.517, 12.51], [1.737, 4.639, 12.231], [0.369, 1.413, 8.082], [4.37, 0.25, 5.72], [7.216, 4.337, 14.622], [9.456, 5.36, 5.423], [0.913, 10.514, 12.884], [3.315, 7.041, 8.725], [1.672, 9.648, 11.763], [6.83, 10.167, 11.431], [8.207, 6.273, 7.57], [3.06, 4.377, 6.478], [7.349, 2.369, 7.167], [6.893, 8.239, 17.67], [10.434, 5.622, 22.884], [6.937, 8.429, 22.94], [8.65, 0.292, 18.675], [1.687, 9.58, 22.508], [10.436, 0.372, 22.885], [8.684, 4.329, 22.513], [8.584, 1.629, 17.185], [1.686, 8.11, 21.118], [1.684, 5.586, 20.926], [3.434, 5.622, 22.88], [1.719, 1.463, 17.184], [10.389, 1.386, 19.282], [3.436, 1.746, 21.41], [4.225, 8.203, 14.998], [8.687, 9.579, 22.513], [6.932, 3.179, 22.94], [6.934, 1.743, 21.415], [1.685, 4.33, 22.508], [8.683, 2.858, 21.126], [6.736, 4.528, 18.238], [3.436, 6.996, 21.41], [9.992, 8.322, 16.565], [5.194, 0.335, 20.927], [3.224, 9.616, 18.413], [3.436, 8.432, 22.935], [5.191, 5.586, 20.928], [5.186, 4.33, 22.51], [3.66, 4.349, 18.808], [3.457, 6.848, 19.378], [1.548, 10.685, 18.826], [8.686, 8.109, 21.124], [8.578, 6.987, 17.277], [8.345, 9.489, 16.939], [8.684, 5.583, 20.93], [3.661, 8.283, 16.89], [10.21, 2.849, 16.705], [3.244, 2.799, 17.647], [5.188, 8.11, 21.122], [10.433, 1.744, 21.413], [10.369, 1.098, 15.442], [9.415, 3.986, 18.137], [5.381, 9.541, 17.145], [6.922, 6.845, 19.316], [8.684, 0.334, 20.93], [8.649, 5.601, 18.753], [6.935, 5.62, 22.887], [1.438, 4.072, 17.582], [3.4, 3.627, 15.787], [0.276, 6.56, 15.614], [1.684, 0.335, 20.926], [1.866, 5.136, 15.679], [10.438, 8.431, 22.936], [5.194, 0.308, 18.736], [5.189, 9.58, 22.511], [1.683, 2.859, 21.119], [1.866, 5.671, 18.831], [5.024, 1.852, 17.326], [6.909, 1.53, 19.203], [10.518, 6.492, 19.2], [6.937, 6.993, 21.414], [5.186, 2.86, 21.121], [10.434, 6.995, 21.412], [6.936, 0.37, 22.889], [3.437, 0.372, 22.879], [7.07, 5.98, 11.214], [3.433, 3.182, 22.934], [7.885, 4.547, 13.131], [5.195, 5.676, 18.839], [3.375, 1.506, 19.301], [10.436, 3.181, 22.937], [6.961, 9.546, 19.142], [9.844, 8.826, 14.573], [4.748, 6.285, 14.103], [4.313, 9.313, 13.305], [3.653, 0.704, 14.393], [1.741, 9.027, 15.969], [9.617, 2.231, 12.958], [6.393, 2.888, 14.899], [9.743, 4.0, 13.775], [2.462, 6.55, 17.108], [6.292, 5.544, 15.032], [6.92, 2.807, 17.147], [1.341, 7.751, 14.241], [4.459, 2.621, 14.275], [7.334, 8.631, 11.473], [0.05, 9.472, 18.242], [5.223, 6.985, 17.334], [3.687, 4.866, 10.53], [9.524, 0.226, 13.794], [1.799, 0.515, 15.189]]}, "run_times": ["melt and quench of 2 cells with the learned potential PET-MAD, 64 runs (163 atoms): 2,043 to 5,865 s each on 4 vCPUs (AMD EPYC, Intel Xeon).", "r²SCAN relaxation, 128 runs (163 atoms): 87 to 713 s each on 16 vCPUs (AMD EPYC, Intel Xeon).", "HSE06 single point, 4 runs (163 atoms): 634 to 851 s each on 16 vCPUs (AMD EPYC, Intel Xeon)."]}